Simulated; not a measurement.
{"material": "amorphous Hf₀.₇Al₀.₃O₁.₈₅ on monolayer WSe₂", "family": "amorphous insulators on monolayer channels", "design": {"channel": "WSe2", "host": "Hf", "guest": "Al", "share": 0.3, "nitrogen": 0}, "what": "one periodic stack of amorphous Hf₀.₇Al₀.₃O₁.₈₅ and monolayer WSe₂, with two interfaces", "formula": "Al14Hf32W12H8O89Se24", "method": "A stack is periodic, with one perfect trigonal prismatic sheet of 12 formula units between the two faces of a film of the insulator. The film was melted and quenched alone by the learned potential PET-MAD, with every mass set to 25 u, and four hydrogens on each face, which extra anions balance (two H₂O in an oxide). Restraints kept it within 21 Å, the anions apart, and each hydrogen on an anion near its face. That potential, with D3's dispersion, laid the sheet on the film and set the stack's height. Then r²SCAN+rVV10 relaxed its atoms for up to about eight steps at Γ, and r²SCAN at one other k-point lined up the sheet and the film's middle by the potentials at their atoms. The insulator's edges are medians over 6 cells of the glass alone, which PET-MAD quenched and r²SCAN relaxed. They are from PBE0 with 1/ε∞ of exact exchange, in one snapshot of PET-MAD's zero-point and 300 K vibrations. The sheet is cut from the 2H crystal, as r²SCAN+rVV10 relaxes that. Its edges are the free sheet's in HSE06, each moved as spin–orbit coupling moves r²SCAN's. The code is our DFT code, but for the crystal, the spin–orbit shifts and the glass's ε∞, which are VASP's.", "check_against_measurements": {"summary": "This method failed its check, against 20 barriers for holes by photoemission on MoS₂ and WS₂ of one or more layers. A change of insulator was 1.31 eV off (root mean square), where 0.5 was allowed and predicting no change gives 1.28. The values were 1.0 eV off, and the worst, one each of TiO₂ and ZnO, 2.5 eV. Three changes of channel on silica were 0.95 eV off, against 0.57. Six conduction edges by internal photoemission were from 0.4 eV too low to 1.4 eV too high. These figures are from before hydrogen was tethered to the anions in the melt. The channel's gap, which the barrier for electrons subtracts, is unchecked, as are the density, the permittivity and the bonds.", "properties": {}}, "caveats": ["The barriers rest on the dipoles of the film's faces, which the potential and the assumed amount of hydrogen set, and the standard errors leave that out. The potential feels no long-range field, and nothing keeps a film unpolarised. So a stack's barriers are for the film's middle, between faces whose own can differ by 2 eV. An insulator that is grown on a sheet may meet it quite differently, and its screening of the sheet's gap isn't included.", "A stack has a gap if r²SCAN gives it over 0.3 eV at its one k-point. The others are averaged in, and the mean is unsound if they are the majority.", "By our own rule, a cell is partly crystallised if its cations' strongest Bragg peak is over half a perfect crystal's. Glassy ones have 0.15 to 0.4 of it, and some lie between.", "The hybrid's gaps of these glasses can miss those of real films by about 2 eV either way. Silica's is 9.9 eV against a measured 8.9 (Afanas'ev and Stesmans, 2000).", "The quick quench leaves defects in some films, such as molecules of water, or silicon with under four anions."], "this_stack": {"electron_barrier_ev": 1.604, "hole_barrier_ev": 3.011, "r2scan_gap_at_one_k_point_ev": 2.296}, "mean_of_all_stacks": {"electron_barrier_ev": 1.638, "hole_barrier_ev": 2.976, "percent_with_a_gap": 100.0}, "partly_crystallised": false, "strongest_bragg_peak_of_the_cations": 0.31, "closest_pair_across_without_hydrogen": {"atoms": "Se–O", "angstrom": 3.1}, "hydrogens_on_no_anion": 0, "oxygens_with_two_or_more_hydrogens": 0, "quench_ps": 14.7, "structure_from_learned_potential": {"lattice_angstrom": [[11.424, 0.0, 0.0], [-5.712, 9.894, 0.0], [0.0, 0.0, 25.454]], "sites_fractional": [["W", 0.1667, 0.6624, 0.0668], ["Se", 0.834, 0.3301, 0.0011], ["Se", 0.8341, 0.33, 0.1322], ["W", 0.3341, 0.9971, 0.0662], ["Se", 0.0003, 0.661, 0.0015], ["Se", 0.0002, 0.664, 0.1319], ["W", 0.1668, 0.1636, 0.0658], ["Se", 0.8338, 0.8302, 0.0007], ["Se", 0.8358, 0.8324, 0.1296], ["W", 0.3337, 0.4969, 0.0663], ["Se", 0.001, 0.1647, 0.0004], ["Se", 0.0006, 0.1634, 0.1315], ["W", 0.5004, 0.8303, 0.0662], ["Se", 0.1673, 0.4969, 0.001], ["Se", 0.1674, 0.4965, 0.1321], ["W", 0.5013, 0.3302, 0.0662], ["Se", 0.1679, 0.9971, 0.0006], ["Se", 0.166, 0.9961, 0.1308], ["W", 0.6665, 0.6628, 0.0658], ["Se", 0.3347, 0.3307, 0.0009], ["Se", 0.3339, 0.3292, 0.131], ["W", 0.8341, 0.999, 0.0656], ["Se", 0.5004, 0.6636, 0.0008], ["Se", 0.501, 0.6639, 0.1313], ["W", 0.6676, 0.1641, 0.0666], ["Se", 0.3332, 0.8294, 0.0012], ["Se", 0.3338, 0.8305, 0.1317], ["W", 0.8337, 0.496, 0.0668], ["Se", 0.5012, 0.1635, 0.0009], ["Se", 0.5005, 0.1635, 0.1317], ["W", 0.0015, 0.8295, 0.0654], ["Se", 0.668, 0.4967, 0.0009], ["Se", 0.6671, 0.4974, 0.1316], ["W", 0.0007, 0.3304, 0.0665], ["Se", 0.6665, 0.9976, 0.0009], ["Se", 0.6676, 0.9969, 0.1315], ["O", 0.4055, 0.6189, 0.4008], ["Al", 0.7727, 0.4193, 0.5587], ["Hf", 0.0677, 0.3956, 0.727], ["Hf", 0.7512, 0.0634, 0.4692], ["Hf", 0.9223, 0.9451, 0.5563], ["O", 0.3391, 0.808, 0.3875], ["Hf", 0.232, 0.1678, 0.7571], ["O", 0.1131, 0.7308, 0.4388], ["O", 0.1598, 0.8658, 0.7317], ["O", 0.1163, 0.1441, 0.413], ["O", 0.1002, 0.0206, 0.8008], ["Hf", 0.7487, 0.1769, 0.7706], ["O", 0.8808, 0.8885, 0.7309], ["O", 0.914, 0.2006, 0.5178], ["O", 0.6364, 0.6037, 0.6337], ["O", 0.0101, 0.5816, 0.5294], ["O", 0.9771, 0.8305, 0.5019], ["O", 0.1088, 0.9801, 0.5906], ["O", 0.8639, 0.1721, 0.7075], ["O", 0.626, 0.1104, 0.631], ["O", 0.3939, 0.5383, 0.6742], ["Hf", 0.3937, 0.5367, 0.328], ["Hf", 0.0121, 0.5508, 0.6234], ["Al", 0.5191, 0.2296, 0.7426], ["O", 0.8303, 0.5506, 0.6023], ["Al", 0.0168, 0.8734, 0.7622], ["Hf", 0.1819, 0.9238, 0.6524], ["O", 0.3948, 0.2093, 0.5011], ["O", 0.9299, 0.5372, 0.8457], ["O", 0.447, 0.5951, 0.5552], ["Hf", 0.7188, 0.7464, 0.309], ["O", 0.5404, 0.2648, 0.2908], ["Hf", 0.6306, 0.7571, 0.5933], ["Hf", 0.268, 0.1569, 0.563], ["O", 0.3286, 0.8743, 0.6465], ["O", 0.7188, 0.2042, 0.425], ["O", 0.2872, 0.31, 0.6022], ["O", 0.4075, 0.7943, 0.7318], ["O", 0.7413, 0.3646, 0.3557], ["O", 0.2151, 0.0012, 0.4456], ["O", 0.128, 0.8279, 0.3152], ["Hf", 0.5531, 0.4948, 0.6986], ["O", 0.4901, 0.8181, 0.6048], ["O", 0.4678, 0.0713, 0.4345], ["Hf", 0.9971, 0.7238, 0.3686], ["O", 0.334, 0.3371, 0.3564], ["O", 0.111, 0.4365, 0.6492], ["O", 0.7621, 0.5785, 0.7102], ["O", 0.6643, 0.1266, 0.5249], ["O", 0.5804, 0.8948, 0.4519], ["Hf", 0.8587, 0.5101, 0.763], ["Hf", 0.7751, 0.7658, 0.4519], ["O", 0.1039, 0.1114, 0.5128], ["O", 0.8207, 0.6486, 0.3343], ["O", 0.9535, 0.1108, 0.6136], ["Hf", 0.8034, 0.1556, 0.5861], ["O", 0.4628, 0.9065, 0.8373], ["Hf", 0.96, 0.0728, 0.6881], ["Hf", 0.9842, 0.1051, 0.3444], ["Al", 0.5378, 0.2041, 0.6253], ["O", 0.3672, 0.422, 0.2553], ["Al", 0.3936, 0.6302, 0.7323], ["O", 0.5338, 0.3112, 0.4146], ["O", 0.9991, 0.7937, 0.8997], ["O", 0.7512, 0.4117, 0.4908], ["O", 0.1635, 0.4141, 0.5343], ["O", 0.9222, 0.3621, 0.7801], ["Al", 0.21, 0.9948, 0.3077], ["O", 0.9124, 0.1651, 0.4149], ["O", 0.4267, 0.3373, 0.751], ["O", 0.6924, 0.9487, 0.7779], ["O", 0.0065, 0.5466, 0.3671], ["O", 0.7252, 0.1302, 0.8439], ["Hf", 0.28, 0.4753, 0.6051], ["O", 0.8731, 0.9671, 0.474], ["O", 0.0244, 0.7347, 0.6433], ["O", 0.3219, 0.889, 0.5317], ["O", 0.1473, 0.1114, 0.3029], ["O", 0.7261, 0.7475, 0.529], ["O", 0.8732, 0.3597, 0.5928], ["O", 0.8467, 0.8277, 0.6212], ["O", 0.7419, 0.9592, 0.5633], ["O", 0.6835, 0.3269, 0.7713], ["O", 0.2844, 0.6473, 0.4763], ["Al", 0.0317, 0.7174, 0.8482], ["O", 0.9377, 0.7115, 0.7905], ["O", 0.5564, 0.3094, 0.6786], ["O", 0.5654, 0.6586, 0.7466], ["O", 0.3658, 0.0953, 0.7714], ["O", 0.2189, 0.528, 0.3305], ["O", 0.9534, 0.2539, 0.3231], ["O", 0.5886, 0.0187, 0.3418], ["O", 0.2982, 0.3619, 0.4614], ["Hf", 0.68, 0.4955, 0.389], ["O", 0.6923, 0.6812, 0.236], ["O", 0.5937, 0.5732, 0.4487], ["Hf", 0.3267, 0.8964, 0.7755], ["O", 0.1422, 0.0627, 0.6917], ["O", 0.2122, 0.6335, 0.5855], ["Hf", 0.53, 0.9345, 0.6735], ["Hf", 0.5675, 0.1695, 0.3649], ["Hf", 0.9019, 0.3362, 0.3804], ["O", 0.3019, 0.0697, 0.2479], ["Al", 0.7014, 0.8292, 0.7379], ["Al", 0.3403, 0.807, 0.5845], ["O", 0.9639, 0.8742, 0.3992], ["Hf", 0.0787, 0.2636, 0.4721], ["O", 0.6933, 0.8017, 0.3879], ["O", 0.0681, 0.4227, 0.4365], ["Hf", 0.1995, 0.6052, 0.3966], ["O", 0.6452, 0.8488, 0.8892], ["Al", 0.1494, 0.5569, 0.5192], ["O", 0.8463, 0.6292, 0.4362], ["Hf", 0.3114, 0.8936, 0.4555], ["O", 0.3606, 0.1034, 0.6186], ["O", 0.5999, 0.2979, 0.5687], ["O", 0.974, 0.5165, 0.7024], ["Hf", 0.5338, 0.8417, 0.3761], ["O", 0.5549, 0.0786, 0.7327], ["Hf", 0.5874, 0.2321, 0.4886], ["Hf", 0.3238, 0.2064, 0.4238], ["O", 0.5255, 0.7314, 0.308], ["Al", 0.639, 0.9542, 0.8429], ["Hf", 0.4197, 0.556, 0.4754], ["Al", 0.8249, 0.669, 0.6438], ["Al", 0.9782, 0.6798, 0.4854], ["O", 0.8527, 0.945, 0.3069], ["Al", 0.0504, 0.9832, 0.4536], ["O", 0.1058, 0.2384, 0.7336], ["O", 0.669, 0.8749, 0.6745], ["Hf", 0.3547, 0.2568, 0.2923], ["O", 0.576, 0.5356, 0.3374], ["O", 0.236, 0.5258, 0.7598], ["O", 0.3486, 0.11, 0.3506], ["O", 0.2, 0.7905, 0.8296], ["H", 0.6254, 0.3434, 0.2816], ["H", 0.3771, 0.0598, 0.2369], ["H", 0.7336, 0.7294, 0.2042], ["H", 0.3978, 0.4617, 0.2211], ["H", 0.0508, 0.8906, 0.9001], ["H", 0.7257, 0.8455, 0.8966], ["H", 0.4034, 0.8552, 0.8657], ["H", 0.9468, 0.4667, 0.8569]]}, "structure_after_r2scan": {"lattice_angstrom": [[11.424, 0.0, 0.0], [-5.712, 9.894, 0.0], [0.0, 0.0, 25.454]], "sites_fractional": [["W", 0.1564, 0.6399, 0.0639], ["Se", 0.8234, 0.3069, 0.9982], ["Se", 0.8238, 0.3073, 0.1297], ["W", 0.3233, 0.974, 0.0638], ["Se", 0.9899, 0.6389, 0.9981], ["Se", 0.99, 0.6406, 0.1295], ["W", 0.1561, 0.1398, 0.0637], ["Se", 0.8231, 0.8073, 0.998], ["Se", 0.8247, 0.8083, 0.1279], ["W", 0.3234, 0.4739, 0.0638], ["Se", 0.9901, 0.1408, 0.9979], ["Se", 0.9897, 0.1402, 0.1295], ["W", 0.4904, 0.8073, 0.0637], ["Se", 0.1567, 0.4737, 0.9982], ["Se", 0.1568, 0.4737, 0.1296], ["W", 0.4901, 0.307, 0.0638], ["Se", 0.1574, 0.9743, 0.998], ["Se", 0.1556, 0.9726, 0.1291], ["W", 0.6559, 0.64, 0.0635], ["Se", 0.3233, 0.3069, 0.9983], ["Se", 0.3228, 0.3061, 0.1293], ["W", 0.8229, 0.9747, 0.0634], ["Se", 0.4896, 0.6404, 0.9978], ["Se", 0.4898, 0.6405, 0.1293], ["W", 0.6569, 0.1405, 0.0641], ["Se", 0.3232, 0.807, 0.9981], ["Se", 0.3235, 0.8072, 0.1293], ["W", 0.8235, 0.4735, 0.0639], ["Se", 0.4905, 0.1405, 0.9982], ["Se", 0.49, 0.1403, 0.1295], ["W", 0.9907, 0.8065, 0.063], ["Se", 0.6568, 0.4735, 0.9981], ["Se", 0.6565, 0.4737, 0.1294], ["W", 0.9902, 0.3072, 0.0639], ["Se", 0.6562, 0.9748, 0.9981], ["Se", 0.6567, 0.9735, 0.1296], ["O", 0.4084, 0.6245, 0.4022], ["Al", 0.7742, 0.4276, 0.5587], ["Hf", 0.0674, 0.3989, 0.7259], ["Hf", 0.7548, 0.0711, 0.4713], ["Hf", 0.9266, 0.9536, 0.5575], ["O", 0.3426, 0.8137, 0.3882], ["Hf", 0.2286, 0.1733, 0.7582], ["O", 0.1162, 0.7387, 0.4393], ["O", 0.1631, 0.8731, 0.732], ["O", 0.1194, 0.1513, 0.4138], ["O", 0.0998, 0.0241, 0.8014], ["Hf", 0.7465, 0.1806, 0.7693], ["O", 0.8793, 0.8896, 0.7326], ["O", 0.9185, 0.2061, 0.5202], ["O", 0.6406, 0.6124, 0.6343], ["O", 0.0117, 0.5877, 0.5294], ["O", 0.9824, 0.8399, 0.5024], ["O", 0.1124, 0.9863, 0.5911], ["O", 0.8578, 0.1738, 0.7031], ["O", 0.627, 0.1157, 0.6321], ["O", 0.3973, 0.5467, 0.6736], ["Hf", 0.3974, 0.5414, 0.3296], ["Hf", 0.0141, 0.5579, 0.6235], ["Al", 0.5164, 0.2365, 0.7435], ["O", 0.833, 0.5592, 0.6022], ["Al", 0.0179, 0.8771, 0.7628], ["Hf", 0.1847, 0.9309, 0.653], ["O", 0.3968, 0.2138, 0.5016], ["O", 0.9346, 0.5402, 0.8452], ["O", 0.4514, 0.6034, 0.556], ["Hf", 0.7203, 0.7491, 0.3105], ["O", 0.5445, 0.2739, 0.2924], ["Hf", 0.6333, 0.7653, 0.5939], ["Hf", 0.2716, 0.1627, 0.5637], ["O", 0.3311, 0.8806, 0.647], ["O", 0.7217, 0.2109, 0.427], ["O", 0.292, 0.3183, 0.6017], ["O", 0.407, 0.798, 0.7322], ["O", 0.7449, 0.3696, 0.3571], ["O", 0.2185, 0.0079, 0.4455], ["O", 0.1314, 0.8351, 0.3162], ["Hf", 0.5558, 0.5009, 0.6984], ["O", 0.4922, 0.825, 0.6051], ["O", 0.471, 0.0764, 0.4353], ["Hf", 0.0003, 0.731, 0.3692], ["O", 0.3375, 0.3423, 0.3558], ["O", 0.1127, 0.4418, 0.6485], ["O", 0.7639, 0.5835, 0.7106], ["O", 0.6695, 0.1354, 0.5269], ["O", 0.5859, 0.9003, 0.4535], ["Hf", 0.8599, 0.5127, 0.7633], ["Hf", 0.7783, 0.7745, 0.4531], ["O", 0.1084, 0.1186, 0.5134], ["O", 0.8237, 0.6532, 0.3356], ["O", 0.9603, 0.1188, 0.6139], ["Hf", 0.8083, 0.1639, 0.5892], ["O", 0.4661, 0.9127, 0.8378], ["Hf", 0.9556, 0.0719, 0.6879], ["Hf", 0.9848, 0.1059, 0.3459], ["Al", 0.5409, 0.2106, 0.6261], ["O", 0.3953, 0.4393, 0.2558], ["Al", 0.3942, 0.6345, 0.7325], ["O", 0.5364, 0.3163, 0.4154], ["O", 0.9961, 0.7968, 0.8983], ["O", 0.7501, 0.4199, 0.4906], ["O", 0.1683, 0.4224, 0.5342], ["O", 0.9206, 0.3631, 0.7788], ["Al", 0.2138, 0.0021, 0.3081], ["O", 0.9154, 0.172, 0.4168], ["O", 0.4249, 0.3425, 0.7502], ["O", 0.6908, 0.9559, 0.7751], ["O", 0.0099, 0.5536, 0.3677], ["O", 0.7273, 0.1351, 0.8424], ["Hf", 0.283, 0.4824, 0.6051], ["O", 0.8773, 0.9755, 0.4752], ["O", 0.0272, 0.7411, 0.6441], ["O", 0.3243, 0.8986, 0.5325], ["O", 0.15, 0.1179, 0.3044], ["O", 0.7338, 0.758, 0.5308], ["O", 0.8741, 0.3673, 0.5928], ["O", 0.8529, 0.8385, 0.6235], ["O", 0.7454, 0.9678, 0.565], ["O", 0.6822, 0.3312, 0.7713], ["O", 0.2876, 0.6564, 0.4772], ["Al", 0.0335, 0.7203, 0.8483], ["O", 0.9421, 0.7143, 0.7898], ["O", 0.5586, 0.3159, 0.6791], ["O", 0.5652, 0.6625, 0.7475], ["O", 0.3643, 0.1025, 0.7727], ["O", 0.2208, 0.5289, 0.332], ["O", 0.9549, 0.2557, 0.3248], ["O", 0.5953, 0.0258, 0.3438], ["O", 0.3024, 0.3688, 0.4619], ["Hf", 0.6849, 0.5008, 0.3924], ["O", 0.6723, 0.663, 0.2395], ["O", 0.5981, 0.5822, 0.4516], ["Hf", 0.3295, 0.9042, 0.7762], ["O", 0.1397, 0.0658, 0.6928], ["O", 0.2142, 0.6407, 0.5855], ["Hf", 0.5308, 0.9387, 0.6742], ["Hf", 0.5707, 0.1754, 0.3655], ["Hf", 0.9051, 0.3416, 0.3813], ["O", 0.3045, 0.0768, 0.2482], ["Al", 0.7009, 0.8321, 0.7384], ["Al", 0.3425, 0.8142, 0.5847], ["O", 0.9675, 0.8838, 0.3996], ["Hf", 0.0815, 0.2702, 0.4735], ["O", 0.6988, 0.8104, 0.3885], ["O", 0.0706, 0.4302, 0.4381], ["Hf", 0.2024, 0.6108, 0.397], ["O", 0.653, 0.8479, 0.8833], ["Al", 0.1506, 0.5629, 0.5189], ["O", 0.8514, 0.6391, 0.4375], ["Hf", 0.3141, 0.8996, 0.456], ["O", 0.3633, 0.1105, 0.62], ["O", 0.6022, 0.3051, 0.5695], ["O", 0.9745, 0.5204, 0.7022], ["Hf", 0.5371, 0.8474, 0.3775], ["O", 0.5494, 0.0818, 0.733], ["Hf", 0.5893, 0.2369, 0.4896], ["Hf", 0.3269, 0.2126, 0.4238], ["O", 0.5286, 0.7375, 0.3101], ["Al", 0.6423, 0.9592, 0.8416], ["Hf", 0.4222, 0.5622, 0.4765], ["Al", 0.828, 0.6768, 0.6448], ["Al", 0.9829, 0.6894, 0.4863], ["O", 0.8563, 0.9465, 0.3065], ["Al", 0.0547, 0.991, 0.4545], ["O", 0.0972, 0.2375, 0.7341], ["O", 0.6703, 0.878, 0.6745], ["Hf", 0.358, 0.2634, 0.2909], ["O", 0.5808, 0.5459, 0.3434], ["O", 0.236, 0.5265, 0.7587], ["O", 0.3529, 0.1166, 0.3508], ["O", 0.2024, 0.7967, 0.8297], ["H", 0.6293, 0.3526, 0.2828], ["H", 0.3768, 0.0646, 0.235], ["H", 0.7177, 0.7046, 0.2072], ["H", 0.4726, 0.5016, 0.2342], ["H", 0.0423, 0.8938, 0.896], ["H", 0.734, 0.8474, 0.8926], ["H", 0.4073, 0.861, 0.8664], ["H", 0.9478, 0.4689, 0.8583]]}, "definitions": "The barrier for holes is the channel's valence edge less the insulator's, and that for electrons is the insulator's conduction edge less the channel's. By our own rule, the glass's valence edge passes over one filled level for every 20 anions, which in oxides usually puts it 0.2 to 0.7 eV under the highest, and with nitrogen can put it further. Its conduction edge passes over up to as many empty levels that are spread over fewer than ten atoms.", "run_times": ["r²SCAN and HSE06 on the channel in our DFT code, 2 runs (3 to 12 atoms): 24 to 45 s each on 16 vCPUs (AMD EPYC, Intel Xeon).", "melt, quench and vibrations of the glass with PET-MAD, 6 runs (114 atoms): 2,317 to 2,909 s each on 4 vCPUs (AMD EPYC).", "r²SCAN relaxation of the glass in our DFT code, 6 runs (114 atoms): 196 to 564 s each on 16 vCPUs (AMD EPYC, Intel Xeon).", "levels of the glass in our DFT code, once with HSE06 and twice with dielectric-dependent PBE0, 6 runs (114 atoms): 466 to 752 s each on 16 vCPUs (AMD EPYC).", "melt and quench of the film with PET-MAD, 16 runs (143 atoms): 2,256 to 2,747 s each on 4 vCPUs (AMD EPYC).", "relaxation of the sheet on the film with PET-MAD and D3, 16 runs (179 atoms): 626 to 831 s each on 4 vCPUs (AMD EPYC).", "r²SCAN+rVV10 relaxation of the stack in our DFT code, 16 runs (179 atoms): 113 to 204 s each on 16 vCPUs (AMD EPYC, Intel Xeon)."]}